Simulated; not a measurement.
{"formula": "Bi2TiO5", "space_group": "Pnma", "property": "Seebeck coefficient against doping and temperature", "of": {"carriers": "holes"}, "method": {"name": "Boltzmann equation at a constant relaxation time, on HSE06's bands with spin–orbit coupling, as our own script fitted them to its levels and r²SCAN's", "program": "The DFT code and BoltzTraP2 26.3.1", "known_error": "In our only tests with gaps over 1 eV in r²SCAN, on three oxides and TiCoSb, whose gaps reach 2.2 eV, it fell short of all 14 measured coefficients, typically by a third."}, "notes": ["BoltzTraP2 interpolated the bands from 113 k-points that symmetry leaves distinct, and misses further points near the edges by about 3 meV.", "Each mass is that of one parabolic band with as many holes and the same conductivity or Seebeck coefficient.", "While one sign of carrier conducts, the coefficient depends on how the relaxation time changes with energy, and not on its length. The second set of values has scattering in proportion to the density of states, which in doped crystals missed measurements by more, nearly always falling short, and sometimes had the wrong sign.", "Doping only moves the Fermi level in the static crystal's bands, which is crude at 10²¹ per cm³. Phonon drag and polarons are left out, and whether the crystal can be so doped or so heated isn't calculated.", "The remaining notes are on the crystal's structure and ground state.", "With spin–orbit coupling a gap in r²SCAN is usually too narrow, so it needn't be nearer the real one than the gap without."], "caution": "Some of these results are doubtful; see the notes after them.", "values": {"net_doping_per_cm3": [1e+18, 1e+19, 1e+20, 1e+21], "seebeck_coefficient_microvolt_per_K": {"300 K": [653, 454, 257, 86], "600 K": [729, 531, 334, 148], "900 K": [777, 579, 381, 191]}, "seebeck_coefficient_with_scattering_by_density_of_states_microvolt_per_K": {"300 K": [629, 431, 233, 56], "600 K": [693, 495, 297, 110], "900 K": [735, 537, 339, 147]}, "seebeck_coefficient_by_axis_microvolt_per_K": {"a": {"300 K": [625, 426, 226, 9], "600 K": [666, 467, 268, 66], "900 K": [708, 509, 311, 120]}, "b": {"300 K": [660, 461, 264, 95], "600 K": [737, 539, 341, 153], "900 K": [780, 582, 384, 190]}, "c": {"300 K": [683, 488, 308, 206], "600 K": [914, 716, 519, 316], "900 K": [934, 735, 536, 324]}}, "conductivity_over_relaxation_time_1e18_per_ohm_m_s": {"300 K": [0.016, 0.16, 1.6, 14], "600 K": [0.014, 0.14, 1.4, 12], "900 K": [0.012, 0.12, 1.2, 11]}, "conductivity_over_relaxation_time_by_axis_1e18_per_ohm_m_s": {"a": {"300 K": [0.0094, 0.094, 0.91, 4.8], "600 K": [0.0057, 0.056, 0.54, 3.3], "900 K": [0.0036, 0.036, 0.35, 2.5]}, "b": {"300 K": [0.038, 0.38, 3.7, 35], "600 K": [0.035, 0.35, 3.5, 33], "900 K": [0.032, 0.32, 3.1, 30]}, "c": {"300 K": [0.00021, 0.0021, 0.02, 0.31], "600 K": [0.00051, 0.0051, 0.053, 0.8], "900 K": [0.001, 0.01, 0.1, 1.3]}}, "fermi_level_below_the_valence_band_top_eV": {"300 K": [-0.14, -0.08, -0.02, 0.09], "600 K": [-0.33, -0.21, -0.09, 0.06], "900 K": [-0.54, -0.36, -0.18, 0.03]}, "conductivity_mass_in_electron_masses": {"300 K": [1.8, 1.8, 1.8, 2.1], "600 K": [2.0, 2.1, 2.1, 2.3], "900 K": [2.3, 2.3, 2.4, 2.5]}, "seebeck_mass_in_electron_masses": {"300 K": [3.4, 3.4, 3.3, 3.0], "600 K": [3.1, 3.1, 3.1, 3.0], "900 K": [3.0, 3.0, 3.0, 2.9]}, "highest_power_factor_over_relaxation_time_1e10_W_per_m_K2_s": {"300 K": 12, "600 K": 28, "900 K": 40}, "doping_at_that_power_factor_per_cm3": {"300 K": 3e+20, "600 K": 9e+20, "900 K": 1e+21}, "seebeck_coefficient_at_that_power_factor_microvolt_per_K": {"300 K": 165, "600 K": 157, "900 K": 191}, "gap_of_these_bands_eV": 3.39}, "structure": {"cell": {"a": 11.313, "b": 3.913, "c": 11.049}, "sites": [["Bi", "4c", 0.0807, 0.25, 0.2168], ["Bi", "4c", 0.1386, 0.25, 0.552], ["Ti", "4c", 0.2101, 0.25, 0.8639], ["O", "4c", 0.0107, 0.25, 0.3976], ["O", "4c", 0.0609, 0.25, 0.8159], ["O", "4c", 0.2546, 0.25, 0.0293], ["O", "4c", 0.2525, 0.25, 0.3725], ["O", "4c", 0.3134, 0.25, 0.7308]], "relaxed_in": "r²SCAN", "starting_structure": "a calculated one from the Alexandria database"}, "ground_state": {"method": "r²SCAN", "program": "dft", "energy_above_hull_meV_per_atom": 37, "magnetic_order": "none"}, "notes_on_the_results": {"notes": ["The bands are r²SCAN's, corrected by a fit to HSE06's own levels at 38 k-points. Near the edges the fit misses a point that is left out of it by about 7 meV, on average.", "The bands have a gap of 3.39 eV, against a gap of 2.62 eV in r²SCAN with spin–orbit coupling.", "Within 0.3 eV of their top, the valence bands have maxima at the zone-boundary point k = (0, 0.5, 0.5) (one valley, shared by 2 bands), at the zone-boundary point k = (0.5, 0.5, 0) (one valley, shared by 2 bands, 0.09 eV lower), at Γ (one valley, 0.17 eV lower), at a point near k = (0, 0.45, 0) (2 valleys, 0.22 eV lower) and further off at other points. Here k is in the reciprocal axes of the conventional cell. Near the conduction band's bottom the fit misses one of HSE06's own levels by 36 meV. Valleys with a barrier of under 15 meV between them count as one.", "The values without an axis are for grains of all orientations side by side. It can conduct under 5% as well along c as it does at best, so the coefficient there is of little use.", "The highest power factor is sought among the dopings of 10¹⁷ to 10²¹ per cm³ that give the coefficient the carriers' own sign, and leave the Fermi level within 0.5 eV of the gap. At 900 K it is still rising at one of those limits.", "The remaining notes are on the crystal's structure and ground state.", "Another structure of this formula, one from the Materials Project in space group Cmc2_1, lies 23 meV per atom below the crystal.", "The ground state's band edges weren't searched for again with spin–orbit coupling, so its gap with that may be too wide.", "Without spin–orbit coupling, a wide gap in r²SCAN of an oxide of Bi is typically within about 10% of the measured edge of absorption."]}, "run_times": {"this_property": ["r²SCAN+SOC single point with band energies, 6 runs (32 atoms, 20 k-points): from 17 s (bands at 8 k-points) to 2.6 min (bands at 39 k-points) on 16 vCPUs, summing to 5.8 min.", "Gaussian-process model of a hybrid's correction to the bands, 3 runs: 2 to 3 s each on 4 vCPUs (AMD EPYC), summing to 7 s.", "HSE06+SOC single point with band energies, 5 runs (32 atoms, 12 k-points, bands at 6 k-points, light settings): 4.6 to 7.4 min each on 32 vCPUs (Intel Xeon), summing to 28 min.", "BoltzTraP2, band interpolation and Boltzmann transport (32 atoms, 18 bands, 113 irreducible k-points): 6 s on 4 vCPUs (AMD EPYC).", "BoltzTraP2, band interpolation and search for valleys (32 atoms, 18 bands, 113 irreducible k-points): 2 s on 4 vCPUs (AMD EPYC).", "Together these used 16 vCPU-hours."]}}